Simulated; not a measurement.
{"series": "Ag through openings in monolayer 1H-WSe₂", "what_changes": "the opening", "about": "These values are gathered from the members' own records, and the series may have further members that aren't given here. A pair of members is compared in the methods that have both. The methods disagree on it if two put it in opposite orders, each by more than any stated margin, and it's otherwise too close to tell if one is within that margin. Signs are counted likewise. A percentage is null where the mean size is within the margin. Agreement between methods doesn't show that they're right.", "quantities": [{"quantity": "the barrier for one neutral atom to pass through, from where it lands on the upper face (0 where it falls into the opening; a low one can hide a deep trap, as it leaves out the energy to get away), in eV", "methods_and_checks": ["Plane-wave PAW DFT in our DFT code, on a neutral, free-standing sheet. r²SCAN+rVV10 (in TaS₂ and NbS₂, rev-vdW-DF2) relaxed the minima and paths, which the learned potential PET-MAD-S 1.6 proposed, and the other functionals are single points at its structures. The barriers are unchecked, as we found no measured one for a metal's passage through a known opening. Against related measurements, mostly on supported sheets or bulk crystals, r²SCAN+rVV10 missed two of our marks. Taking a top under the free atom's energy plus 0.3 eV as passable, it gave 4 of 5 reported outcomes (3 of them inferred with DFT's help), but not the only one that was blocked, Au at bilayer silica. For K on graphene it gave a binding 46% (0.46 eV) stronger, and a height just over 7% lower, than those on graphite, against marks of 25% and 7%. It met our marks on 6 bond lengths in graphene's holes (1.2% off on average; 4 are EXAFS fits of N-doped carbon powders) and on adatoms' sites and magnetism (5 of 6 right, but not Co's site). The search can miss a lower path or minimum. A second one, with other random starts and twice the effort, moved 5 of 58 random cases' barriers by over 0.1 eV: one down by 0.4 eV (53%), and four up by 8 to 14%. Another learned potential led DFT to a barrier over 0.1 eV lower in 2 of 27 (by 4 to 5%), and to such a deeper minimum in 1 of 28 (by 7% of its binding). Cells about twice as large moved 10 barriers by 0.05 eV on average (1.5% of their mean, but 45% of the smallest), and their binding energies by up to 7%, though the cases that depend most on the k-mesh weren't among them. In 4 cases VASP, on the same structures, differed by up to 0.02 eV in the barrier (at most 8%) and up to 0.13 eV in the binding energy (29% of that one)."], "members": [{"member": "O in place of one Se of the upper face", "r²SCAN+rVV10": 4.41, "HSE06+rVV10": 4.28, "rev-vdW-DF2": 4.59, "RPBE": 5.08}, {"member": "no defect", "r²SCAN+rVV10": 4.56, "HSE06+rVV10": 4.52, "rev-vdW-DF2": 4.74, "RPBE": 5.38}, {"member": "one Se vacancy in the upper face", "r²SCAN+rVV10": 5.61, "HSE06+rVV10": 5.89, "rev-vdW-DF2": 5.42, "RPBE": 5.46}, {"member": "one W vacancy", "note": "In r²SCAN+rVV10 the opening holds the atom 2.6 eV more tightly than the perfect sheet does, so getting away costs more than passing.", "r²SCAN+rVV10": 0.04, "HSE06+rVV10": 0.06, "rev-vdW-DF2": 0.03, "RPBE": 0.03}, {"member": "two Se vacancies, one in each face and as close as they can be", "r²SCAN+rVV10": 3.2, "HSE06+rVV10": 3.15, "rev-vdW-DF2": 3.21, "RPBE": 3.58}, {"member": "two neighbouring Se vacancies in the upper face", "r²SCAN+rVV10": 4.36, "HSE06+rVV10": 4.6, "rev-vdW-DF2": 4.26, "RPBE": 4.34}, {"member": "a vacancy of one W and three of its Se neighbours (cut from the upper face)", "note": "In r²SCAN+rVV10 the opening holds the atom 2.0 eV more tightly than the perfect sheet does, so getting away costs more than passing.", "r²SCAN+rVV10": 0.24, "HSE06+rVV10": 0.3, "rev-vdW-DF2": 0.25, "RPBE": 0.26}, {"member": "two neighbouring empty Se columns", "r²SCAN+rVV10": 2.0, "HSE06+rVV10": 1.89, "rev-vdW-DF2": 2.1, "RPBE": 2.47}, {"member": "a vacancy of one W and all its six Se neighbours", "note": "From above the atom relaxes as far as it does from below, so no barrier was found on the way in. What holds it back is the depth of its minimum. In r²SCAN+rVV10 the opening holds the atom 3.7 eV more tightly than the perfect sheet does, so getting away costs more than passing. ", "r²SCAN+rVV10": 0.0}], "agreement": {"margin": 0.1, "all methods": {"on_each_member's_sign": {"agree": 7, "disagree": 0, "too_close_to_tell": 1}, "on_each_pair's_order": {"agree": 25, "disagree": 1, "too_close_to_tell": 2}}, "HSE06+rVV10 against r²SCAN+rVV10": {"on_each_member's_sign": {"agree": 7, "disagree": 0, "too_close_to_tell": 1}, "on_each_pair's_order": {"agree": 26, "disagree": 0, "too_close_to_tell": 2}, "mean_difference": 0.0337, "mean_absolute_difference_as_percent_of_the_mean_size": 3.8, "mean_absolute_difference_in_changes_between_members_as_percent_of_their_mean_size": 7.3}, "rev-vdW-DF2 against r²SCAN+rVV10": {"on_each_member's_sign": {"agree": 7, "disagree": 0, "too_close_to_tell": 1}, "on_each_pair's_order": {"agree": 27, "disagree": 0, "too_close_to_tell": 1}, "mean_difference": 0.0225, "mean_absolute_difference_as_percent_of_the_mean_size": 3.2, "mean_absolute_difference_in_changes_between_members_as_percent_of_their_mean_size": 6.3}, "RPBE against r²SCAN+rVV10": {"on_each_member's_sign": {"agree": 7, "disagree": 0, "too_close_to_tell": 1}, "on_each_pair's_order": {"agree": 26, "disagree": 0, "too_close_to_tell": 2}, "mean_difference": 0.272, "mean_absolute_difference_as_percent_of_the_mean_size": 10.4, "mean_absolute_difference_in_changes_between_members_as_percent_of_their_mean_size": 17.5}}}, {"quantity": "the atom's binding energy in the deepest minimum that was found at the opening with the sheet's atoms in their places, from the free atom (positive where it binds), in eV", "methods_and_checks": ["Plane-wave PAW DFT in our DFT code, on a neutral, free-standing sheet. r²SCAN+rVV10 (in TaS₂ and NbS₂, rev-vdW-DF2) relaxed the minima and paths, which the learned potential PET-MAD-S 1.6 proposed, and the other functionals are single points at its structures. The barriers are unchecked, as we found no measured one for a metal's passage through a known opening. Against related measurements, mostly on supported sheets or bulk crystals, r²SCAN+rVV10 missed two of our marks. Taking a top under the free atom's energy plus 0.3 eV as passable, it gave 4 of 5 reported outcomes (3 of them inferred with DFT's help), but not the only one that was blocked, Au at bilayer silica. For K on graphene it gave a binding 46% (0.46 eV) stronger, and a height just over 7% lower, than those on graphite, against marks of 25% and 7%. It met our marks on 6 bond lengths in graphene's holes (1.2% off on average; 4 are EXAFS fits of N-doped carbon powders) and on adatoms' sites and magnetism (5 of 6 right, but not Co's site). The search can miss a lower path or minimum. A second one, with other random starts and twice the effort, moved 5 of 58 random cases' barriers by over 0.1 eV: one down by 0.4 eV (53%), and four up by 8 to 14%. Another learned potential led DFT to a barrier over 0.1 eV lower in 2 of 27 (by 4 to 5%), and to such a deeper minimum in 1 of 28 (by 7% of its binding). Cells about twice as large moved 10 barriers by 0.05 eV on average (1.5% of their mean, but 45% of the smallest), and their binding energies by up to 7%, though the cases that depend most on the k-mesh weren't among them. In 4 cases VASP, on the same structures, differed by up to 0.02 eV in the barrier (at most 8%) and up to 0.13 eV in the binding energy (29% of that one)."], "members": [{"member": "O in place of one Se of the upper face", "r²SCAN+rVV10": 0.8, "HSE06+rVV10": 0.66, "rev-vdW-DF2": 0.61, "RPBE": -0.01}, {"member": "no defect", "r²SCAN+rVV10": 0.71, "HSE06+rVV10": 0.6, "rev-vdW-DF2": 0.58, "RPBE": 0.07}, {"member": "one Se vacancy in the upper face", "r²SCAN+rVV10": 2.46, "HSE06+rVV10": 2.47, "rev-vdW-DF2": 2.08, "RPBE": 1.26}, {"member": "one W vacancy", "r²SCAN+rVV10": 3.34, "HSE06+rVV10": 3.45, "rev-vdW-DF2": 2.7, "RPBE": 1.76}, {"member": "two Se vacancies, one in each face and as close as they can be", "r²SCAN+rVV10": 2.24, "HSE06+rVV10": 2.24, "rev-vdW-DF2": 1.86, "RPBE": 1.09}, {"member": "two neighbouring Se vacancies in the upper face", "r²SCAN+rVV10": 2.52, "HSE06+rVV10": 2.51, "rev-vdW-DF2": 2.15, "RPBE": 1.33}, {"member": "a vacancy of one W and three of its Se neighbours (cut from the upper face)", "r²SCAN+rVV10": 2.7, "HSE06+rVV10": 2.63, "rev-vdW-DF2": 2.37, "RPBE": 1.6}, {"member": "two neighbouring empty Se columns", "r²SCAN+rVV10": 2.68, "HSE06+rVV10": 2.71, "rev-vdW-DF2": 2.26, "RPBE": 1.48}, {"member": "a vacancy of one W and all its six Se neighbours", "r²SCAN+rVV10": 4.44, "HSE06+rVV10": 4.33, "rev-vdW-DF2": 3.94, "RPBE": 3.33}], "agreement": {"margin": 0.1, "all methods": {"on_each_member's_sign": {"agree": 7, "disagree": 0, "too_close_to_tell": 2}, "on_each_pair's_order": {"agree": 33, "disagree": 0, "too_close_to_tell": 3}}, "HSE06+rVV10 against r²SCAN+rVV10": {"on_each_member's_sign": {"agree": 9, "disagree": 0}, "on_each_pair's_order": {"agree": 33, "disagree": 0, "too_close_to_tell": 3}, "mean_difference": -0.0322, "mean_absolute_difference_as_percent_of_the_mean_size": 2.7, "mean_absolute_difference_in_changes_between_members_as_percent_of_their_mean_size": 7.3}, "rev-vdW-DF2 against r²SCAN+rVV10": {"on_each_member's_sign": {"agree": 9, "disagree": 0}, "on_each_pair's_order": {"agree": 33, "disagree": 0, "too_close_to_tell": 3}, "mean_difference": -0.371, "mean_absolute_difference_as_percent_of_the_mean_size": 15.3, "mean_absolute_difference_in_changes_between_members_as_percent_of_their_mean_size": 13.3}, "RPBE against r²SCAN+rVV10": {"on_each_member's_sign": {"agree": 7, "disagree": 0, "too_close_to_tell": 2}, "on_each_pair's_order": {"agree": 33, "disagree": 0, "too_close_to_tell": 3}, "mean_difference": -1.11, "mean_absolute_difference_as_percent_of_the_mean_size": 45.6, "mean_absolute_difference_in_changes_between_members_as_percent_of_their_mean_size": 22.0}}}]}